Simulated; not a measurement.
{"formula": "MgPt6Al5", "space_group": "C2/m", "property": "electric field gradients and quadrupole couplings", "method": {"name": "r²SCAN", "program": "dft", "known_error": "These runs use's own PAW data, which differ from the ground state's."}, "notes": ["The gradients are for atoms at rest. Vzz is the tensor's principal value of largest size. A coupling is the size of eQVzz/h, for the isotope's tabulated quadrupole moment Q (Stone, IAEA, INDC(NDS)-0833, 2021). A site's number counts its element's sites in the structure's order.", "Spin–orbit coupling is left out, which can move the gradients at and beside Pt. In our tests it moved some heavy elements' by next to nothing, and Bi's in Bi₂Se₃ by over half."], "caution": "Some of these results are doubtful; see the notes after them.", "values": {"sites": {"Mg": {"Vzz_1e21_V_per_m2": -0.39, "asymmetry": 0.32, "isotope": "25Mg", "quadrupole_coupling_size_MHz": 1.88, "highest_NQR_line_MHz": 0.552}, "Pt1": {"Vzz_1e21_V_per_m2": -8.24, "asymmetry": 0.61, "Vzz_axis": "towards a neighbouring Pt"}, "Pt2": {"Vzz_1e21_V_per_m2": -9.13, "asymmetry": 0.46, "Vzz_axis": "towards a neighbouring Pt"}, "Al1": {"Vzz_1e21_V_per_m2": 0.62, "asymmetry": 0.04, "isotope": "27Al", "quadrupole_coupling_size_MHz": 2.2, "highest_NQR_line_MHz": 0.658}, "Al2": {"Vzz_1e21_V_per_m2": 0.68, "asymmetry": 0.43, "isotope": "27Al", "quadrupole_coupling_size_MHz": 2.4, "highest_NQR_line_MHz": 0.697}, "Al3": {"Vzz_1e21_V_per_m2": -0.37, "asymmetry": 0.97, "isotope": "27Al", "quadrupole_coupling_size_MHz": 1.32, "highest_NQR_line_MHz": 0.352}}}, "structure": {"cell": {"a": 12.921, "b": 6.618, "c": 4.222, "beta": 104.07}, "sites": [["Mg", "2a", 0, 0, 0], ["Pt", "4h", 0, 0.2701, 0.5], ["Pt", "8j", 0.1705, 0.2643, 0.1758], ["Al", "2b", 0, 0.5, 0], ["Al", "4i", 0.16, 0, 0.6543], ["Al", "4i", 0.328, 0, 0.322]], "relaxed_in": "r²SCAN", "starting_structure": "a calculated one from the Alexandria database"}, "ground_state": {"method": "r²SCAN", "program": "dft", "energy_above_hull_meV_per_atom": 78, "magnetic_order": "none"}, "notes_on_the_results": {"notes": ["At Pt1, a coarser mesh of k-points changes the gradient by 7%.", "By Löwdin's projections in the DFT code, Pt1's d orbitals hold 9.13 electrons, and dxy + dx²−y² − (dxz + dyz)/2 − dz² is +0.10, with z along the axis of Vzz; Pt2's d orbitals hold 9.10 electrons, and dxy + dx²−y² − (dxz + dyz)/2 − dz² is +0.09, with z along the axis of Vzz. These counts move charge from anions to cations, so they compare only between sites with like neighbours, and to about 0.03 electron. A positive imbalance makes Vzz more positive, but uneven p orbitals, which aren't counted, often outweigh it.", "The gradient at Pt1 and Pt2 is what is left of large parts that cancel.", "At Mg, Al1, Al2 and Al3, a coarser mesh of k-points may change the gradient by up to a quarter, or by 0.04 × 10²¹ V/m² where it is small.", "We haven't compared a gradient at Pt1 and Pt2 with measurement, so the known error doesn't cover it.", "Where the asymmetry is near 1, Vzz's sign and axis say little."]}, "run_times": {"this_property": ["r²SCAN single point with electric field gradients (12 atoms, 1,125 k-points): 1.8 min on 4 vCPUs (Intel Xeon).", "r²SCAN single point with electric field gradients on a coarser k-mesh as a check (12 atoms, 512 k-points): 96 s on 4 vCPUs (Intel Xeon).", "r²SCAN single point (12 atoms, 512 k-points): 15 s on 16 vCPUs (AMD EPYC).", "Together these used 18 vCPU-minutes."]}}